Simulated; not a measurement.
{"formula": "Li6NBr3", "space_group": "Fm-3m", "property": "orbital make-up of the electronic states", "method": {"name": "r²SCAN, with Löwdin's projections of the states", "program": "our DFT code", "known_error": "In our tests on 61 crystals, our DFT code and VASP agreed within 0.05 eV on a centre and 1 point on a share nine times in ten, but another choice of orbitals often changes a share by 10 to 60% of itself, and typically moves a centre by 0.1 eV, or by 0.3 for an early metal's d and 0.7 for a metal's p."}, "notes": ["Our DFT code projects the states on free atoms' orbitals, made orthogonal by Löwdin's method, and our own script averages over energy, so counts and shares are approximate.", "A shell's centre is the mean energy of the middle 80% of its filled states, over all its element's atoms, and its marks are the means around their 10% and 90% points. Its count includes its share of the bonds, so a formally empty shell has one too.", "What a shell has below the lowest energy that is counted, as in the 2s bands of N, O and F, is left out, so its count can be short.", "Energies are from the valence-band top, and states are counted down to −12 eV. A shell may have gaps between its marks, so its centre is a mean and needn't be a level. Weight in a distant band can pull a mark far out, and the centre too.", "The shares of the highest filled and the lowest empty state are means over any states that are degenerate with them. Those within 0.3 eV can differ, since a flatter band nearby can outweigh that state.", "These states are calculated without spin–orbit coupling, which would split Br 4p.", "The remaining notes are on the crystal's structure and ground state.", "A real form can lie above another if it is made at high pressure or temperature. DFT can also misrank two forms, as r²SCAN puts rutile above anatase, and hcp Co above bcc.", "The gap in r²SCAN is typically 20 to 30% too narrow, by our tests."], "caution": "Some of these results are doubtful; see the notes after them.", "values": {"filled_shells": {"N 2p": {"electrons_per_atom": 5.1, "centre_eV": -0.13, "lower_mark_eV": -0.5, "upper_mark_eV": 0.0}, "Br 4p": {"electrons_per_atom": 5.7, "centre_eV": -3.5, "lower_mark_eV": -4.7, "upper_mark_eV": -2.7}}, "shares_within_0.3_eV_of_the_valence_band_top_percent": {"N 2p": 82, "Br 4p": 6, "the rest": 12}, "shares_within_0.3_eV_of_the_conduction_band_bottom_percent": {"Br 4p": 2, "N 2p": 2, "the rest": 96}, "shares_of_the_highest_filled_state_percent": {"N 2p": 82, "Br 4p": 9, "the rest": 10}, "shares_of_the_lowest_empty_state_percent": {"the rest": 100}}, "structure": {"cell": {"a": 8.961}, "sites": [["Li", "24e", 0.2112, 0, 0], ["N", "4a", 0, 0, 0], ["Br", "4b", 0.5, 0.5, 0.5], ["Br", "8c", 0.25, 0.25, 0.25]], "relaxed_in": "r²SCAN", "starting_structure": "a calculated one from the Materials Project"}, "ground_state": {"method": "r²SCAN", "program": "our DFT code", "energy_above_hull_meV_per_atom": 60, "magnetic_order": "none"}, "notes_on_the_results": {"notes": ["The rest of the states lies in shells that aren't named, such as most elements' outer s, or in no orbital, as between the atoms. At the conduction-band bottom it is so large that the named shells are a poor description. Most metals' empty p shells aren't projected on, so their neighbours' counts and shares take in part of that weight.", "The remaining notes are on the crystal's structure and ground state.", "Another structure of this formula, one from the Materials Project in space group Ibca, lies 52 meV per atom below the crystal."]}, "run_times": {"this_property": ["Our DFT code, r²SCAN single point with density of states (10 atoms, 5×5×5 k-mesh, 11×11×11 k-mesh for the density of states): 5 s on 16 vCPUs (AMD EPYC)."]}}